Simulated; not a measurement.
{"formula": "Pd12In3Bi", "space_group": "P4/mmm", "property": "optical response and colour of a metal", "method": {"name": "r²SCAN", "program": "dft", "known_error": "In our tests on 21 metals, its reflectance near 633 nm missed the measured one by 4 percentage points in the median, but by 19 to 28 in copper, TiN and AuAl₂, and in an earlier test by 38 in VN."}, "notes": ["The spectrum is that of independent particles, without local fields or spin–orbit coupling. The free electrons' damping isn't calculated, but taken as 0.1 eV. The transitions between bands are smeared by 0.1 eV, and their lifetimes, which would smooth peaks and dips, are left out.", "A reflectance is a flat surface's at normal incidence, and the colour is that of its mirror reflection in daylight. They and ε are means over polarisations. The film is free-standing and has that mean ε, and the sunlight is AM1.5G. The sphere is far smaller than the wavelength, and a value for a range is a mean over photon energy.", "The lowest plasmon is taken as the first energy at which ε₁ rises through zero with an ε₂ under 2, or under 5 if that zero is sharp."], "structure": {"cell": {"a": 4.016, "c": 16.151}, "sites": [["Pd", "1a", 0, 0, 0], ["Pd", "1b", 0, 0, 0.5], ["Pd", "2g", 0, 0, 0.2483], ["Pd", "4i", 0, 0.5, 0.1233], ["Pd", "4i", 0, 0.5, 0.3704], ["In", "1c", 0.5, 0.5, 0], ["In", "2h", 0.5, 0.5, 0.2449], ["Bi", "1d", 0.5, 0.5, 0.5]], "relaxed_in": "r²SCAN", "starting_structure": "a calculated one from the Alexandria database"}, "values": {"unscreened_plasma_energy_of_free_electrons_eV": 3.55, "least_unscreened_plasma_energy_over_polarisations_eV": 3.0, "polarisation_of_plasmon_and_onset": "across c", "lowest_plasmon_eV": null, "interband_onset_eV": null, "reflectance_percent": {"450 nm": 63, "550 nm": 64, "633 nm": 64, "650 nm": 65}, "permittivity_at_633_nm": {"ε1": -7.8, "ε2": 27}, "interband_ε2": {"0.5 eV": 49, "0.75 eV": 34, "1 eV": 34, "1.25 eV": 41, "1.5 eV": 47, "2 eV": 26, "3 eV": 11, "5 eV": 5.2}, "plasmonic_quality_−ε1/ε2_at_633_nm": 0.29, "colour_CIELAB": {"L*": 84, "a*": -1, "b*": 1, "C*": 1}, "sunlight_absorbed_by_an_opaque_piece_percent": 36, "daylight_through_a_10_nm_film_percent": 18, "width_of_hyperbolic_range_eV": 0.0, "absorption_of_a_small_sphere_in_water_um2_per_um3": {"400 to 700 nm": 14, "700 to 1350 nm": 3.3}, "mean_interband_ε2_from_800_to_2500_nm": 39}, "ground_state": {"method": "r²SCAN", "program": "dft", "energy_above_hull_meV_per_atom": 19, "magnetic_order": "none"}, "notes_on_the_results": {"notes": ["The free electrons' plasma energy is 3.55 eV (3.8 across c and 3.0 along c). The plasmon is given for light polarised across c, where the crystal conducts best. That polarisation's ε₁ first rises through zero at 0.73 eV, but with an ε₂ of 36 that is too damped to count as a plasmon. That polarisation has no plasmon up to 24 eV.", "Up to 8 eV, the mean ε₂ of the transitions between bands has a local peak of 47 at 1.4 eV. For light polarised across c, the ε₂ of the transitions between bands is already over 1 at 0.3 eV, the lowest energy that is looked at, so no onset is given.", "At 633 nm, depending on the polarisation, it reflects 65% across c and 63% along c, a contrast of 2 points.", "The absorption of a small sphere of it in water has no strong, clear peak between 0.5 and 5 eV, but rises to 90 μm² per μm³ by 5 eV. The sphere's plasmon needs ε₁ near −3.5 and a small ε₂.", "From 7.31 eV to 7.43 eV, ε₁ is negative for one polarisation and positive for another. But to count as hyperbolic it has to be larger in size than ε₂ in both, and no such range is 0.05 eV wide. Within that stretch it comes nearest at 7.38 eV, where ε is 0.07 + 3.3i across c and −0.08 + 3.3i along c."]}, "run_times": {"this_property": ["r²SCAN single point with independent-particle optics (16 atoms, 256 k-points, 128-point k-mesh for the optics, 274 bands, k·p interpolation between the k-points): 7.7 min on 4 vCPUs (Intel Xeon)."]}}